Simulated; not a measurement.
{"film": "amorphous SiOₓ with x = 1.75", "gas": "NH₃", "method": "Plane-wave PAW DFT in VASP 6.6.1, at Γ, in fixed periodic cells with one neutral molecule or atom of the gas. The learned potential PET-MAD-S 1.6, with D3, proposed the sites and paths, and chose the optimiser's steps. Any structure here was then relaxed on r²SCAN+rVV10's own forces, with a cutoff of 400 eV and VASP's standard PAW datasets for most non-metals. Those settings also gave the vibrations, and leave multiple bonds such as N₂'s about 1% too long. Energies are single points at those structures, with more accurate datasets and a cutoff of 600 eV, in r²SCAN+rVV10, rev-vdW-DF2, PBE0-D3(BJ) and r²SCAN. The last lacks long-range dispersion, and any of them may prefer another site or path than the first's. Spin is assumed to be absent. Energies have no zero-point or thermal term, unless they say so.", "cells": "The film is modelled by 5 periodic cells, with no surface, which were chosen from 12 for a low energy and a wide gap. Each was built from chosen groups, with no dangling bond, by Wooten, Winer and Weaire's bond switching on our own rough springs, at a chosen 2.2 g/cm³, so its chemistry is assumed, and a deposited film has more defects. The learned potential PET-MAD-S 1.6 then relaxed each, with or without a brief anneal, and kept whichever of 30 or more local disturbances lowered it, and r²SCAN+rVV10 relaxed it to zero stress. This case tried 5 of them, with their atoms relaxed again in VASP.", "check_against_measurements": "This case has no verdict of its own. r²SCAN+rVV10's medians, with zero-point energy, were compared with measurements by marks that were set beforehand. For He, Ne, H₂, O₂, Ar and N₂ in plain, melt-quenched amorphous SiO₂ they're 0.07 eV from silica glass's heats of solution on average, and five bind too strongly. That passes the mark of 0.1 eV, but is 64% of their mean size, so it shows little more than that they're small. SiO₂ of ordinary density that was built by bond switching does the same.", "known_errors": "These are in r²SCAN+rVV10, with percentages of the values' mean size. A case's cells scatter by 0.12 eV (33%) on average, as a standard deviation, so a median of five is itself rough. In cells of 22 films, nearly all of light elements, eight k-points, relaxing at the final settings, or single points in a second code (our DFT code) each moved the value by at most 0.006 eV (under 2%) on average, as did eight copies of the cell with one molecule, in the learned potential. A harder search from another seed found a site more than 0.05 eV lower in 1 of 30 cells, by 0.38 eV (57% of that one).", "film_alone": {"atoms_in_a_cell": {"Si": 40, "O": 70}, "density_g_per_cm3": 2.25, "median_gap_at_Γ_eV": {"r²SCAN+rVV10": 4.66, "rev-vdW-DF2": 4.25, "PBE0-D3(BJ)": 6.37, "r²SCAN": 4.71}}, "definitions": "A cell's energy of solution is that of moving one molecule or atom from the vacuum to the lowest site found in that cell, and is negative where it binds. The gas has to stay whole, with no new covalent bond, though it may bind to a metal's ion, and H₂O, NH₃, HF and H₂ to any cation. The potential relaxed it from dozens of starts in each cell, and r²SCAN+rVV10 from the lowest few of those. A real film also has rare sites that cells so small lack, which could hold the first of a gas more tightly. The gas's vibrations are harmonic, with the film held. One whose force constant is negative or under 0.05 eV/Å² is listed as soft, and is raised to that wherever it's used. The film's strain energy is that of its atoms as they stand, with the gas taken away, minus the relaxed film's. Two of the film's atoms count as bonded up to 0.33 Å beyond their covalent radii's sum, but not a metal to a metal, Si or Ge, nor two cations that only share an edge. A bond is listed as broken or made only if their distance also changes by more than 0.5 Å.", "cells_with_a_value": 5, "free_gas_in_r²SCAN+rVV10": {"bonds_Å": [1.017, 1.017, 1.018], "wavenumbers_per_cm": [1030, 1650, 1650, 3460, 3580, 3580]}, "median_energy_of_solution_eV": {"r²SCAN+rVV10": -0.69, "rev-vdW-DF2": -0.67, "PBE0-D3(BJ)": -0.68, "r²SCAN": -0.47}, "methods_with_dispersion_agree": {"on_the_sign": true, "spread_eV": 0.02, "as_a_percent_of_r²SCAN+rVV10's": 3}, "r²SCAN+rVV10's_median_with_the_gas's_zero-point_energy_eV": -0.57, "by_cell": {"cell 1": {"energy_above_the_free_gas_eV": {"r²SCAN+rVV10": -0.74, "rev-vdW-DF2": -0.67, "PBE0-D3(BJ)": -0.74, "r²SCAN": -0.5}, "r²SCAN+rVV10": {"zero-point_energy_above_the_free_gas's_eV": 0.14, "gas's_wavenumbers_per_cm": [160, 220, 240, 290, 670, 720, 1240, 1620, 1630, 3390, 3500, 3530], "gas's_bonds_Å": [1.021, 1.022, 1.024], "nearest_contacts_Å": "N···Si 2.13, H···O 2.25, N···O 2.50, N···O 2.55, H···O 2.77, H···O 2.89", "gas's_Bader_charge": 0.05, "from_its_centre_to_the_untouched_film's_nearest_atom_Å": 2.44, "film's_largest_move_Å": "Si 0.26", "film's_strain_energy_eV": 0.61, "film's_bonds_changed": "none", "gas's_atoms_from_its_centre_Å": "N 0.01 0.05 0.04; H -0.35 -0.73 0.60; H -0.68 0.26 -0.68; H 0.87 -0.25 -0.43", "film's_atoms_within_4_Å_of_that_centre": "Si 0.29 1.83 1.17; O 0.56 2.46 -0.35; O -1.25 1.51 1.70; O 2.01 -0.84 2.04; Si 1.77 0.68 2.56; O -1.08 -2.22 2.11; O -1.89 -3.06 -0.63; O 3.16 0.62 -1.96; O -3.34 1.35 -1.29; Si -2.23 1.18 2.92; O 0.53 3.34 1.94; O -2.82 -0.34 2.76; Si 1.61 3.50 -0.99"}}, "cell 2": {"energy_above_the_free_gas_eV": {"r²SCAN+rVV10": -0.65, "rev-vdW-DF2": -0.57, "PBE0-D3(BJ)": -0.63, "r²SCAN": -0.42}, "r²SCAN+rVV10": {"zero-point_energy_above_the_free_gas's_eV": 0.17, "gas's_wavenumbers_per_cm": [220, 230, 260, 400, 760, 790, 1340, 1620, 1640, 3390, 3480, 3530], "gas's_bonds_Å": [1.022, 1.022, 1.025], "nearest_contacts_Å": "H···O 1.94, N···Si 2.00, N···O 2.47, N···O 2.48, N···O 2.52, H···O 2.53", "gas's_Bader_charge": 0.07, "from_its_centre_to_the_untouched_film's_nearest_atom_Å": 2.29, "film's_largest_move_Å": "O 0.35", "film's_strain_energy_eV": 1.32, "film's_bonds_changed": "none", "gas's_atoms_from_its_centre_Å": "N 0.01 0.05 0.04; H 0.83 -0.30 -0.46; H -0.35 -0.72 0.60; H -0.69 0.27 -0.67", "film's_atoms_within_4_Å_of_that_centre": "Si 0.32 1.61 1.26; O -1.22 1.35 1.74; O 1.28 0.54 2.12; O 0.44 2.53 -0.14; O 2.14 -0.86 -1.79; O -1.01 -0.69 -2.99; O 1.56 1.73 -2.27; O 1.83 -2.90 -0.32; O -3.04 -1.26 -1.35; Si 1.33 3.04 -1.37; Si 2.31 0.41 -2.83; Si 1.66 -0.13 3.53; Si 2.78 -2.31 -1.49; Si -2.28 -1.69 -2.74; O -3.64 -0.87 1.26"}}, "cell 3": {"energy_above_the_free_gas_eV": {"r²SCAN+rVV10": -0.69, "rev-vdW-DF2": -0.61, "PBE0-D3(BJ)": -0.65, "r²SCAN": -0.44}, "r²SCAN+rVV10": {"zero-point_energy_above_the_free_gas's_eV": 0.12, "gas's_wavenumbers_per_cm": [160, 210, 230, 250, 560, 580, 1210, 1620, 1630, 3420, 3520, 3550], "gas's_bonds_Å": [1.02, 1.021, 1.023], "nearest_contacts_Å": "H···O 2.21, H···O 2.21, N···Si 2.42, H···O 2.47, H···O 2.59, N···O 2.79", "gas's_Bader_charge": 0.04, "from_its_centre_to_the_untouched_film's_nearest_atom_Å": 2.49, "film's_largest_move_Å": "Si 0.17", "film's_strain_energy_eV": 0.3, "film's_bonds_changed": "none", "gas's_atoms_from_its_centre_Å": "N 0.02 0.06 0.01; H -0.70 0.04 -0.71; H 0.77 -0.55 -0.31; H -0.37 -0.38 0.85", "film's_atoms_within_4_Å_of_that_centre": "Si 1.23 2.14 -0.30; O 1.25 1.37 -1.78; O 2.18 1.57 0.93; O 1.96 -0.81 1.97; O -2.90 0.19 -0.80; O -1.72 -1.15 2.42; Si 2.11 0.77 2.34; O -2.05 2.59 -0.03; Si -0.67 3.21 0.61; Si -3.20 1.47 0.16; O 0.83 1.18 3.24; O 1.92 -2.14 -2.30; O -2.40 -2.33 -1.53; Si -2.39 0.27 2.88; O -3.25 0.91 1.66; O -0.76 3.00 2.25; Si -0.67 1.79 3.36; O -1.92 -3.25 0.87; Si -3.46 -1.10 -1.60"}}, "cell 4": {"energy_above_the_free_gas_eV": {"r²SCAN+rVV10": -0.71, "rev-vdW-DF2": -0.7, "PBE0-D3(BJ)": -0.69, "r²SCAN": -0.49}, "r²SCAN+rVV10": {"zero-point_energy_above_the_free_gas's_eV": 0.15, "gas's_wavenumbers_per_cm": [160, 210, 220, 360, 740, 750, 1300, 1620, 1630, 3420, 3530, 3540], "gas's_bonds_Å": [1.021, 1.021, 1.022], "nearest_contacts_Å": "N···Si 2.04, N···O 2.45, N···O 2.47, N···O 2.56, H···O 2.57, H···O 2.60", "gas's_Bader_charge": 0.07, "from_its_centre_to_the_untouched_film's_nearest_atom_Å": 2.4, "film's_largest_move_Å": "Si 0.34", "film's_strain_energy_eV": 1.07, "film's_bonds_changed": "none", "gas's_atoms_from_its_centre_Å": "N 0.06 -0.03 0.01; H -0.04 0.39 -0.92; H -0.71 -0.69 0.13; H -0.06 0.71 0.70", "film's_atoms_within_4_Å_of_that_centre": "Si 1.87 -0.92 0.29; O 1.25 -1.18 1.81; O 2.45 0.53 -0.27; O 1.46 -1.97 -0.90; O -1.33 -2.39 -1.73; O -2.55 0.59 2.19; O -0.54 2.12 2.79; O -1.43 -0.28 -3.28; Si -0.92 -1.83 -3.22; O 3.41 -1.64 0.60; O -2.29 2.91 1.00; Si -2.11 2.12 2.40; Si 1.91 -2.41 -2.38; O 0.69 -1.95 -3.36"}}, "cell 5": {"energy_above_the_free_gas_eV": {"r²SCAN+rVV10": -0.69, "rev-vdW-DF2": -0.67, "PBE0-D3(BJ)": -0.68, "r²SCAN": -0.47}, "r²SCAN+rVV10": {"zero-point_energy_above_the_free_gas's_eV": 0.1, "gas's_wavenumbers_per_cm": ["soft", 140, 180, 190, 500, 520, 1160, 1630, 1640, 3410, 3530, 3550], "gas's_bonds_Å": [1.02, 1.021, 1.022], "nearest_contacts_Å": "N···Si 2.46, H···O 2.49, H···O 2.54, H···O 2.60, H···O 2.61, H···O 2.64", "gas's_Bader_charge": 0.08, "from_its_centre_to_the_untouched_film's_nearest_atom_Å": 2.69, "film's_largest_move_Å": "Si 0.16", "film's_strain_energy_eV": 0.24, "film's_bonds_changed": "none", "gas's_atoms_from_its_centre_Å": "N 0.00 -0.06 0.03; H -0.81 0.14 -0.57; H 0.05 0.67 0.74; H 0.83 0.03 -0.55", "film's_atoms_within_4_Å_of_that_centre": "Si -0.63 -2.06 1.32; O -2.10 -1.48 0.90; O -0.02 -1.19 2.57; O 1.99 -2.30 -0.61; Si 0.59 -3.08 -0.38; O 3.27 -0.22 -0.96; O 2.91 -1.17 1.55; O 0.21 1.32 3.29; O -0.38 -3.11 -1.70; Si 3.24 -1.51 0.00; Si -0.33 -0.14 3.75; O 0.49 3.74 0.16"}}}, "run_times": ["r²SCAN+rVV10 relaxation and vibrations of the free gas, in VASP (4 atoms): 650 s on 16 vCPUs (Intel Xeon).", "single points in r²SCAN+rVV10, then rev-vdW-DF2, then r²SCAN, then PBE0-D3(BJ), in VASP, 16 runs (4 to 114 atoms): 165 to 2,036 s each on 16 vCPUs (AMD EPYC, Intel Xeon).", "r²SCAN+rVV10 relaxation of the film alone, in VASP, 10 runs (110 atoms): 211 to 570 s each on 16 vCPUs (AMD EPYC, Intel Xeon).", "the search for sites and paths with the learned potential PET-MAD-S 1.6, 5 runs (114 atoms): 2,252 to 10,581 s each on 16 vCPUs (AMD EPYC, Intel Xeon).", "r²SCAN+rVV10 relaxation of the gas at a site, in VASP, 20 runs (114 atoms): 181 to 621 s each on 16 vCPUs (AMD EPYC, Intel Xeon).", "r²SCAN+rVV10 search for the saddle at a top, in VASP, 21 runs (114 atoms): 343 to 868 s each on 16 vCPUs (AMD EPYC, Intel Xeon).", "r²SCAN+rVV10 relaxations from both sides of the highest top, in VASP, 5 runs (114 atoms): 1,183 to 2,192 s each on 16 vCPUs (AMD EPYC, Intel Xeon).", "single points in r²SCAN+rVV10, in VASP, 10 runs (110 atoms): 234 to 884 s each on 16 vCPUs (AMD EPYC, Intel Xeon).", "r²SCAN+rVV10 vibrations of the gas in the held film, in VASP, 10 runs (114 atoms): 1,345 to 2,015 s each on 16 vCPUs (AMD EPYC, Intel Xeon)."]}